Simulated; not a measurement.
{"formula": "Hf3O3N2", "space_group": "Cmcm", "property": "point defect", "of": {"defect": "Cr on Hf's site", "site": ["Hf", "8f", 0, 0.1438, 0.5571]}, "method": {"name": "r²SCAN supercell at one k-point, searched from several starting structures in PBEsol, relaxed in VASP, given its energies by single points in our DFT code, corrected for its size, and set against HSE06's band edges", "program": "VASP 6.6.1 for the supercells' structures, with our DFT code for their energies, our DFT code for the band edges and the permittivity, and pydefect 0.10.1 for the correction", "known_error": "Twenty-nine levels of Ti to Cu, nearly all in tetrahedral semiconductors, were 0.2 eV from measured ones on average, but both in gaps of over 3.5 eV were 0.8 too high; formation energies were 0.5 eV off for Schottky and Frenkel pairs, nearly all in halides, and a like calculation of neutral oxygen vacancies was 0.8 eV off. All those tests but the oxygen vacancies' had VASP's energies for the supercells, and not our DFT code's. The cells weren't relaxed again in our DFT code, which would usually change the energies only slightly. A capture's relaxation and emission peak are more sensitive to that."}, "notes": ["Where Cr has a partly filled d or f shell, its levels are less sure, since r²SCAN misplaces such a shell.", "The remaining notes are on the crystal's structure and ground state.", "The gap in r²SCAN is typically 20 to 30% too narrow, by our tests."], "caution": "Some of these results are doubtful; see the notes after them.", "values": {"host_band_gap_eV": 4.58, "stable_charges": [2, 1, 0, -1, -2], "transition_levels": [{"charges": "+2/+1", "above_valence_band_eV": 0.75, "below_conduction_band_eV": 3.82}, {"charges": "+1/0", "above_valence_band_eV": 1.17, "below_conduction_band_eV": 3.41}, {"charges": "0/-1", "above_valence_band_eV": 1.73, "below_conduction_band_eV": 2.85}, {"charges": "-1/-2", "above_valence_band_eV": 3.59, "below_conduction_band_eV": 0.99}], "formation_energy_with_fermi_level_at_valence_band_top_eV": {"+2": 0.68, "+1": 1.44, "0": 2.61, "-1": 4.34, "-2": 7.93}, "formation_energy_with_fermi_level_in_mid_gap_eV": 2.05, "growth_for_these_energies": {"favours_the_defect": "most", "chemical_potentials_from_elements_at_0_K_eV": {"Cr": -0.69, "Hf": -3.06}, "in_equilibrium_with": ["the phases into which the crystal would decompose, in its place", "N₂ gas at 1000 K and 1 bar", "solid HfO₂ from the Materials Project", "solid Hf₂ON₂ from the Materials Project", "solid CrN from the Materials Project"]}, "unpaired_electrons": {"+2": 0, "+1": 1, "0": 2, "-1": 3, "-2": 4}, "capture_of_a_carrier": {"charge_before": 0, "captures": "electron", "zero_phonon_line_eV": 2.85, "relaxation_energy_eV": 1.01, "mean_phonon_energy_meV": 70, "huang_rhys_factor": 14.4, "classical_barrier_to_nonradiative_capture_eV": 0.83, "emission_peak_if_radiative_eV": 1.84, "emission_width_at_300_K_eV": 0.67}}, "structure": {"cell": {"a": 4.031, "b": 10.51, "c": 10.535}, "sites": [["Hf", "4c", 0, 0.1918, 0.25], ["Hf", "8f", 0, 0.1438, 0.5571], ["O", "4c", 0, 0.7519, 0.25], ["O", "8f", 0, 0.0436, 0.116], ["N", "8f", 0, 0.3008, 0.0789]], "relaxed_in": "r²SCAN", "starting_structure": "a calculated one from the Materials Project"}, "ground_state": {"method": "r²SCAN", "program": "our DFT code", "energy_above_hull_meV_per_atom": 25, "magnetic_order": "none"}, "notes_on_the_results": {"notes": ["Charges from +2 to −2 were calculated, in a supercell of 80 atoms whose images lie 10.5 Å apart. There, at one mean-value k-point, away from Γ, VASP relaxed 28 defect structures with PBEsol, and then, with r²SCAN, the best at each charge that the defect held. A relaxation stops, often at its first step in the second functional, once it is predicted to gain under 4 meV more in the first or 8 meV in the second, and that gain is counted. One that runs out of steps may have up to 50 meV left. The size correction (after Kumagai and Oba) uses a static permittivity of 12 to 22 by axis. Of two sites it is on the one that is lowest at a charge of +2, by 1.26 eV in PBEsol. Its other charges were started only there, and on another site its levels may differ.", "Aligned by the mean electrostatic potential, HSE06's valence-band top lies 0.48 eV below r²SCAN's, and its conduction-band bottom 0.32 eV above r²SCAN's, whose gap is 3.77 eV with the supercell's settings. These values leave out spin–orbit coupling, which hardly changes the ground state's gap. Unless it is said below, a deep level stays put while those edges move, so its depth changes by that edge's shift.", "The formation energies and levels are from single points in our DFT code with r²SCAN, at the same k-point, on the structures that VASP relaxed: the perfect cell's and the defect's at charges of +2, +1, 0, −1 and −2. The elements' energies are our DFT code's too, as the chemical potentials are. The structures, the spins, the orbitals that decide which states count and the relaxation that follows a capture are VASP's. So are r²SCAN's own gap and band edges above.", "At a charge of +2, it has 3 N at 1.76 Å and 1 O at 1.79 Å, where Hf had 3 O at 2.06 to 2.31 Å and 3 N at 2.11 to 2.19 Å (of which 2 O are now 2.46 to 3.00 Å away), and lies 0.5 Å off the site. At a charge of +1, with one unpaired electron and 81% of the atoms' spin on one Cr, it has 3 N at 1.82 to 1.92 Å and 2 O at 1.84 to 2.22 Å, where Hf had 3 O at 2.06 to 2.31 Å and 3 N at 2.11 to 2.19 Å (of which 1 O is now 2.85 Å away), and lies 0.3 Å off the site. At a charge of 0, with two unpaired electrons and 89% of the atoms' spin on one Cr, it has 2 O at 1.83 to 2.10 Å and 3 N at 1.96 to 2.03 Å, where Hf had 3 O at 2.06 to 2.31 Å and 3 N at 2.11 to 2.19 Å (of which 1 O is now 2.75 Å away). At a charge of −1, with three unpaired electrons and 97% of the atoms' spin on one Cr, it has 3 O at 1.98 to 2.46 Å and 3 N at 2.09 Å, where Hf had 3 O at 2.06 to 2.31 Å and 3 N at 2.11 to 2.19 Å. At a charge of −2, with four unpaired electrons and 93% of the atoms' spin on one Cr, it has 2 O at 2.10 to 2.22 Å and 3 N at 2.14 Å, where Hf had 3 O at 2.06 to 2.31 Å and 3 N at 2.11 to 2.19 Å (of which 1 O is now 2.79 Å away).", "These energies put the crystal 7 meV per atom above its competing phases of other formulas, which is within the functional's error, so it is taken as level with them, which narrows the chemical potentials' range or fixes them.", "At a charge of 0 the defect can capture an electron from the conduction-band bottom, which frees 2.85 eV. The atoms then move, by 2.5 amu^½ Å in mass-weighted distance, and give 1.01 eV to phonons, so the emission peaks at 1.84 eV. Of that relaxation, 0.28 eV is the correction for the cell's size, mostly for the ions' polarisation beyond it. The motion and its forces are only those within the cell. By the forces that set off that motion, the phonons' mean energy is 70 meV, and so the Huang–Rhys factor is 14. That makes the band 0.63 eV wide at half its height in the cold, and 0.67 eV at 300 K. The two states' parabolas cross 0.83 eV up, which is the classical barrier to capture without light. Any error in HSE06's gap passes into these energies. Stiff modes rule the phonons' mean energy, so the Huang–Rhys factor is a lower bound. This isn't the light of a transition within Cr's own d or f shells, which wasn't calculated. In our tests in GaN, this method's emission peaks were 0.15 to 0.9 eV too low.", "N₂ and O₂ are taken as no richer than at 1000 K and 1 bar, and all else is at 0 K. With the Fermi level less than 0.61 eV below the conduction-band bottom its energy is below zero, so it would form until it had pushed the Fermi level back.", "Only the nearest neighbours are listed, so longer bonds may be left out. HSE06 often makes so wide a gap too narrow, by a few tenths of an eV or, in the widest, by over 2 eV, so levels may lie further from one edge or both than is given, and one just inside the true gap may be missed. The edges' error also passes into the formation energies of charged states, and of those with a shallow or localised carrier.", "The remaining notes are on the crystal's structure and ground state.", "The crystal lies 25 meV per atom above another structure of this formula, one from our own calculations in space group Cmc2_1."]}, "run_times": {"this_property": ["Our DFT code, r²SCAN single point, 7 runs: from 7 s (16 atoms, 48 k-points) to 3.5 min (80 atoms, 1 k-point, spin-polarised, charged cell) on 4 vCPUs (Intel Xeon), summing to 12 min.", "Our DFT code, HSE06 single point with band energies (16 atoms, 24 k-points, bands at 3 k-points): 56 s on 16 vCPUs (Intel Xeon).", "Our DFT code, r²SCAN single point with band energies (16 atoms, 96 k-points, bands at 4 k-points): 12 s on 4 vCPUs (Intel Xeon 6975P-C).", "Our DFT code, r²SCAN DFPT Γ-point phonons, permittivity and Born charges with their ground state (16 atoms, 48 k-points, further k-points of its own for the field's response): 60 s on 16 vCPUs (AMD EPYC).", "pydefect, finite-size charge corrections, 27 runs: 2 to 4 s each on 4 vCPUs (AMD EPYC), summing to 75 s.", "Its runs, timed or not, include those on the perfect crystal, and any on an element, but not those behind its hull of competing phases."]}}